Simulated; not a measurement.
{"formula": "Rb2NpI4Cl2", "space_group": "C2/m", "property": "Mössbauer parameters", "of": {"nucleus": "237Np"}, "method": {"name": "r²SCAN", "program": "dft", "known_error": "In our tests its isomer shifts missed 6 measured ones by 6 mm/s on average, of a range of 92."}, "notes": ["The parameters are for atoms at rest. They are calculated with harder PAW data than usual. Velocities are for the γ ray of 59.54 keV. They are calculated without the U, on the structure and in the magnetic order that r²SCAN+U gave. The coupling is eQVzz, for the ground level's tabulated quadrupole moment Q of +3886 mb (Stone, IAEA, INDC(NDS)-0833, 2021).", "The isomer shift is against NpAl₂, from the density at the nucleus by a straight line that is fitted to the measured shifts of 6 sites. So few sites, of which only one is in a metal, make the known error itself unsure. The one of Np(VI) was missed by 16 mm/s when it was left out of the fit. We haven't compared this nucleus's calculated couplings with measured ones.", "Spin–orbit coupling is left out, which can move the gradients at and beside Np and I. In our tests it moved some heavy elements' by next to nothing, and Bi's in Bi₂Se₃ by over half.", "The gradients are those of the magnetic state, whose order, uneven filling of the orbitals or slight distortion can give a site a gradient or an asymmetry that the structure's symmetry forbids.", "The remaining notes are on the crystal's structure and ground state.", "The ground state's moments on neptunium are the spins alone, without the orbital moments that spin–orbit coupling brings. The real moments on neptunium, and their order, may be quite different, or they may vanish.", "r²SCAN+U can choose the wrong magnetic order, or give one to a crystal that really has none."], "caution": "The crystal's structure or ground state is in some doubt; see the notes after the results.", "structure": {"cell": {"a": 13.315, "b": 8.427, "c": 6.672, "beta": 99.29}, "sites": [["Rb", "4i", 0.3391, 0, 0.709], ["Np", "2a", 0, 0, 0], ["I", "8j", 0.1034, 0.2565, 0.7917], ["Cl", "4i", 0.1514, 0, 0.2946]], "relaxed_in": "r²SCAN+U (U = 1 eV on Np)", "starting_structure": "a calculated one from the Alexandria database"}, "values": {"sites": {"Np": {"isomer_shift_mm_per_s": -1, "quadrupole_coupling_mm_per_s": null}}}, "ground_state": {"method": "r²SCAN+U", "program": "dft", "energy_above_hull_meV_per_atom": 42, "magnetic_order": "antiferromagnetic"}, "notes_on_the_results": {"notes": ["At Np the calculation gives a quadrupole coupling eQVzz of −55.98 mm/s, from Vzz = −28.6 towards a neighbouring Cl and η = 0.03, with Vzz in 10²¹ V/m².", "No quadrupole coupling is given as a value, since the f shell may be partly filled, and this calculation can't be relied on for which of its orbitals are filled.", "No hyperfine field is given, since at Np it usually comes mostly from the 5f electrons' orbital moment, which needs spin–orbit coupling.", "The remaining notes are on the crystal's structure and ground state.", "The electrons with a U may settle in several states, and this is the lowest that a search found in this cell."]}, "run_times": {"this_property": ["r²SCAN single point, 2 runs (18 atoms, spin-polarised): 52 s (18 k-points) and 2.5 min (60 k-points) on 16 vCPUs (Intel Xeon).", "r²SCAN single point with electric field gradients (18 atoms, 60 k-points, spin-polarised, 800 eV cutoff): 8.1 min on 16 vCPUs (Intel Xeon).", "Together these used 3.1 vCPU-hours."]}}